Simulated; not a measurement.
{"formula": "LiZrPtAl", "space_group": "F-43m", "property": "band gap", "method": {"name": "HSE06, without phonons or spin–orbit coupling, but for the values that name the coupling", "program": "dft", "known_error": "In our tests on nine compounds of Pd, Pt or Ir without moments, none an oxide, fluoride or chloride, HSE06 missed the measured gap by 0.3 eV on average, either way."}, "notes": ["HSE06's band edges were sought on its k-mesh, at points where the ground state's bands lie at or near their edges, and where its own levels pointed to a narrower gap. So a place that symmetry doesn't fix is usually taken from those bands, and is only rough.", "The change that spin–orbit coupling makes to the gap is from HSE06 made self-consistent with it.", "Coordinates of k are in the reciprocal axes of the conventional cell."], "structure": {"cell": {"a": 6.332}, "sites": [["Li", "4a", 0, 0, 0], ["Zr", "4c", 0.25, 0.25, 0.25], ["Pt", "4b", 0.5, 0.5, 0.5], ["Al", "4d", 0.75, 0.75, 0.75]], "relaxed_in": "r²SCAN", "starting_structure": "a calculated one from the Open Quantum Materials Database"}, "values": {"band_gap_eV": 1.8, "gap_type": "indirect", "valence_top_at": "near k = (0.38, 0.38, 0.01)", "conduction_bottom_at": "X", "least_direct_gap_eV": 2.21, "least_direct_gap_at": "near k = (1, 0.22, 0)", "band_gap_with_spin_orbit_eV": 1.73, "least_direct_gap_with_spin_orbit_eV": 2.13}, "ground_state": {"method": "r²SCAN", "program": "dft", "energy_above_hull_meV_per_atom": 0, "band_gap_eV": 1.5, "band_gap_with_spin_orbit_eV": 1.41, "magnetic_order": "none"}, "run_times": {"this_property": ["HSE06 single point with band energies, 2 runs (4 atoms): 5 s (4×4×4 k-mesh, bands at 2 k-points) and 7 s (6×6×6 k-mesh, bands at 4 k-points) on 16 vCPUs (AMD EPYC).", "HSE06+SOC single point with band energies (4 atoms, 4×4×4 k-mesh, bands at 2 k-points): 24 s on 16 vCPUs (AMD EPYC).", "Together these used 9.6 vCPU-minutes."]}}